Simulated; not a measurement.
{"formula": "Li4FeNbO6", "space_group": "C2", "property": "Bader charges", "method": {"name": "r²SCAN+U (U = 2.5 eV on Fe), with Bader's analysis of the density", "program": "our DFT code", "known_error": "In our tests on over 100 crystals, our DFT code's and VASP's mean charges of an element differed by 0.01 e in the median, and by about 0.3 e at most, in perchlorates, where our DFT code's match a calculation with all the electrons."}, "notes": ["A Bader charge is not an oxidation state: in a salt it's usually smaller, and in an alloy it also counts how the atoms share the space.", "Our own script averages the atoms' charges, and gives any maximum of the density on a bond between two like atoms of a non-metal or metalloid to those atoms.", "The remaining notes are on the crystal's structure and ground state.", "In our tests on oxides, the gap in r²SCAN with a U missed measured ones by 0.5 eV on average, and was about as often too wide as too narrow.", "r²SCAN+U can choose the wrong magnetic order, or give one to a crystal that really has none."], "values": {"mean_charges_e": {"Li": 0.9, "Fe": 1.88, "Nb": 2.82, "O": -1.39}, "mean_basin_volumes_Å3": {"Li": 3.0, "Fe": 7.4, "Nb": 8.7, "O": 13.8}}, "structure": {"cell": {"a": 5.153, "b": 8.897, "c": 5.128, "beta": 109.81}, "sites": [["Li", "2a", 0, 0, 0], ["Li", "2a", 0, 0.3173, 0], ["Li", "2a", 0, 0.6701, 0], ["Li", "2b", 0, 0.1605, 0.5], ["Fe", "2b", 0, 0.8288, 0.5], ["Nb", "2b", 0, 0.494, 0.5], ["O", "4c", 0.2257, 0.6587, 0.7358], ["O", "4c", 0.2424, 0.4867, 0.2703], ["O", "4c", 0.2501, 0.8386, 0.2673]], "relaxed_in": "r²SCAN+U (U = 2.5 eV on Fe)", "starting_structure": "a calculated one from the Open Quantum Materials Database"}, "ground_state": {"method": "r²SCAN+U", "program": "our DFT code", "energy_above_hull_meV_per_atom": 27, "magnetic_order": "antiferromagnetic"}, "run_times": {"this_property": ["Our DFT code, r²SCAN+U single point with Bader charges (24 atoms, 180 k-points, spin-polarised): 73 s on 16 vCPUs (Intel Xeon)."]}}